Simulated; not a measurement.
{"formula": "V4SiC2", "space_group": "Cmcm", "property": "Bader charges", "method": {"name": "r²SCAN, with Bader's analysis of the density", "program": "our DFT code", "known_error": "In our tests on over 100 crystals, our DFT code's and VASP's mean charges of an element differed by 0.01 e in the median, and by about 0.3 e at most, in perchlorates, where our DFT code's match a calculation with all the electrons."}, "notes": ["Sites are numbered by element in the order of the structure's list, and are given only where an element's atoms differ by 0.05 e or more.", "A Bader charge is not an oxidation state: in a salt it's usually smaller, and in an alloy it also counts how the atoms share the space.", "Our own script averages the atoms' charges, and gives any maximum of the density on a bond between two like atoms of a non-metal or metalloid to those atoms.", "Electrons between the atoms, as in an electride, count as an atom's unless the density has a maximum there."], "values": {"mean_charges_e": {"V": 1.18, "Si": -1.19, "C": -1.76}, "charges_of_unlike_sites_e": {"V1": 1.4, "V2": 0.98, "V3": 1.17}, "mean_basin_volumes_Å3": {"V": 9.2, "Si": 17.4, "C": 10.8}}, "structure": {"cell": {"a": 3.036, "b": 9.735, "c": 10.282}, "sites": [["V", "4a", 0, 0, 0], ["V", "4c", 0, 0.4183, 0.25], ["V", "8f", 0, 0.2633, 0.6079], ["Si", "4c", 0, 0.108, 0.25], ["C", "8f", 0, 0.3642, 0.0609]], "relaxed_in": "r²SCAN", "starting_structure": "a calculated one from the Alexandria database"}, "ground_state": {"method": "r²SCAN", "program": "our DFT code", "energy_above_hull_meV_per_atom": 54, "magnetic_order": "none"}, "run_times": {"this_property": ["Our DFT code, r²SCAN single point with Bader charges (14 atoms, 640 k-points): 11 s on 16 vCPUs (AMD EPYC)."]}}